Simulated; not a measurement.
{"formula": "Ba3SnS4", "space_group": "Pm-3m", "property": "refractive index and optical absorption", "method": {"name": "r²SCAN with spin–orbit coupling, by independent particles, with the shift that would give HSE06's gap without the coupling, and without excitons, local fields or phonons", "program": "dft", "known_error": "In our tests it missed 15 measured gaps of compounds of Tl, Pb or Bi by 0.4 eV on average, mostly too low, and eight refractive indices were 4% too high."}, "notes": ["Each transition is smeared by 0.1 eV, which limits how well an onset is placed.", "The onsets share the error of HSE06's gap. In our tests on 150 semiconductors to which it gave 1 to 4 eV, HSE06 missed the measured gap by 0.3 eV on average, and was up to about 1 eV too narrow in ionic ones.", "The remaining notes are on the crystal's structure and ground state.", "With spin–orbit coupling a gap in r²SCAN+rVV10 is usually too narrow, so it needn't be nearer the real one than the gap without."], "caution": "Some of these results are doubtful; see the notes after them.", "structure": {"cell": {"a": 6.264}, "sites": [["Ba", "3c", 0, 0.5, 0.5], ["Sn", "1a", 0, 0, 0], ["S", "1b", 0.5, 0.5, 0.5], ["S", "3d", 0.5, 0, 0]], "relaxed_in": "r²SCAN+rVV10", "starting_structure": "a calculated one from the Materials Project"}, "values": {"refractive_index_at_long_wavelengths": 2.74, "electronic_permittivity": 7.52, "refractive_index_at_589_nm": 3.33, "abbe_number": null, "onset_of_direct_absorption_at_1_per_μm_eV": 1.26, "onset_above_band_gap_eV": 0.18, "onset_of_direct_absorption_at_10_per_μm_eV": 1.93, "direct_absorption_at_589_nm_per_μm": 17, "efficiency_of_an_ideal_solar_cell_0.5_μm_thick_by_direct_absorption_percent": 27.6}, "ground_state": {"method": "r²SCAN+rVV10", "program": "dft", "energy_above_hull_meV_per_atom": 85, "magnetic_order": "none"}, "notes_on_the_results": {"notes": ["Every transition is moved up by 0.28 eV, which without the coupling would make the least direct gap 1.40 eV, as in HSE06. The coupling narrows r²SCAN's least direct gap by 0.31 eV, to 0.80 eV, which the shift makes 1.08 eV. It narrows r²SCAN's band gap by 0.31 eV, and the same change turns the 1.40 eV in HSE06 into 1.08 eV.", "Up to 8 eV, the mean ε₂, smoothed by 0.1 eV, has peaks of 8.5 at 2.8 eV and 7.3 at 7.3 eV.", "Light of 589 nm lies above the direct gap, so the index there is the real part of a complex one, which we haven't tested and which can change fast with the wavelength. The index doesn't rise from 656 nm to 486, where it is 3.35 and 3.07, so it has no Abbe number.", "Sunlight (AM1.5G) offers 44.5 mA/cm² above the band gap of 1.08 eV, of which a film 500 nm thick on a mirror, with no reflection at its front, absorbs 38.0. With only the radiative loss of a perfect absorber with that gap, a film's efficiency would be 27.6%.", "Without the coupling, by the same functional and shift, absorption would reach 1 per μm at 1.43 eV, which is 0.03 eV above its band gap of 1.40 eV; at 589 nm the absorption would be 14 per μm and the index 3.46; a film's efficiency would be 31.7%.", "The remaining notes are on the crystal's structure and ground state.", "Another structure of this formula, one from OQMD in space group Pmm2, lies 33 meV per atom below the crystal.", "At its size, the gap in r²SCAN+rVV10 is typically 20 to 40% too narrow, by our tests, and can be under half the real one."]}, "run_times": {"this_property": ["r²SCAN single point, 2 runs (8 atoms): 5 s (54 k-points) and 8 s (256 k-points) on 4 vCPUs (Intel Xeon).", "r²SCAN single point with band energies, 2 runs (8 atoms, 54 k-points): 5 s (bands at 2 k-points) and 8 s (bands at 19 k-points) on 4 vCPUs (Intel Xeon).", "HSE06 single point with band energies (8 atoms, 54 k-points, bands at 1 k-point): 11 s on 16 vCPUs (Intel Xeon).", "r²SCAN+SOC single point with band energies (8 atoms, 54 k-points, with a search for the band edges over many further k-points): 5 s on 16 vCPUs (Intel Xeon).", "r²SCAN+SOC single point with independent-particle optics (8 atoms, 108 k-points, 13,500-point k-mesh for the optics, 186 bands): 3.9 min on 16 vCPUs (Intel Xeon).", "r²SCAN single point with independent-particle optics (8 atoms, 108 k-points, 13,500-point k-mesh for the optics, 93 bands): 20 s on 16 vCPUs (AMD EPYC).", "r²SCAN single point with independent-particle optics (8 atoms, 5×5×5 k-mesh, 93 bands, k·p interpolation between the k-points): 23 s on 4 vCPUs (Intel Xeon).", "Together these used 76 vCPU-minutes."]}}